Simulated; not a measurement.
{"formula": "Li6Ho(BO3)3", "space_group": "P2_1/c", "property": "point defect", "of": {"defect": "O vacancy", "site": ["O", "4e", 0.4104, 0.5525, 0.3238]}, "method": {"name": "DD-RSH-CAM supercell at one k-point, with the atoms held where r²SCAN left them after a search in PBEsol, and corrected for its size", "program": "VASP 6.6.1, with our DFT code for the band gap and the permittivities, and pydefect 0.10.1 for the correction", "known_error": "Seven anion vacancies' levels were 0.2 eV from measured ones on average."}, "notes": ["VASP then ran DD-RSH-CAM on five of the defect's structures and on the perfect cell, with the atoms held. Those are the states that were stable in r²SCAN or might become so, and the hybrid hasn't tested any other charge. The valence-band top is the perfect cell's highest level, moved by r²SCAN's step from its k-point to the true top, and the gap of 9.1 eV is DD-RSH-CAM's by our DFT code. The 4f electrons of Ho are held in the core, so any band edge, level or trapping that they would bring is left out. DD-RSH-CAM's share of exact exchange falls from 100% at short range to 38% at long range, which is the inverse of the crystal's electronic permittivity, and is half way between at 0.3 Å.", "The remaining notes are on the crystal's structure and ground state.", "Ho is calculated as trivalent, with its 4f electrons held in the core, so their moment and levels are left out. Its PAW file is pslibrary's, regenerated with an added f projector that was set by agreement with VASP.", "The gap in r²SCAN is usually too narrow, but the 4f levels that are left out, above all Pr's and Tb's, can really lie inside a wide gap, and make the real one narrower still."], "caution": "Some of these results are doubtful; see the notes after them.", "structure": {"cell": {"a": 7.144, "b": 16.285, "c": 6.611, "beta": 105.28}, "sites": [["Li", "4e", 0.0459, 0.03, 0.1705], ["Li", "4e", 0.0609, 0.7049, 0.0457], ["Li", "4e", 0.1936, 0.5347, 0.0557], ["Li", "4e", 0.2154, 0.2058, 0.8657], ["Li", "4e", 0.3643, 0.0531, 0.9166], ["Li", "4e", 0.4291, 0.0037, 0.3236], ["Ho", "4e", 0.4194, 0.6903, 0.8475], ["B", "4e", 0.0599, 0.6155, 0.6892], ["B", "4e", 0.2147, 0.1213, 0.5001], ["B", "4e", 0.4145, 0.6354, 0.3381], ["O", "4e", 0.0363, 0.0884, 0.4141], ["O", "4e", 0.0782, 0.6987, 0.7292], ["O", "4e", 0.1076, 0.0788, 0.9241], ["O", "4e", 0.2237, 0.5685, 0.7711], ["O", "4e", 0.2409, 0.2032, 0.5581], ["O", "4e", 0.3526, 0.6854, 0.1648], ["O", "4e", 0.3818, 0.0744, 0.5401], ["O", "4e", 0.4104, 0.5525, 0.3238], ["O", "4e", 0.491, 0.674, 0.5289]], "relaxed_in": "r²SCAN", "starting_structure": "a measured one from the Crystallography Open Database"}, "values": {"host_band_gap_eV": 9.13, "stable_charges": [2, 1, 0, -1, -2], "transition_levels": [{"charges": "+2/+1", "above_valence_band_eV": 4.93, "below_conduction_band_eV": 4.19}, {"charges": "+1/0", "above_valence_band_eV": 5.26, "below_conduction_band_eV": 3.86}, {"charges": "0/-1", "above_valence_band_eV": 8.04, "below_conduction_band_eV": 1.08}, {"charges": "-1/-2", "above_valence_band_eV": 8.41, "below_conduction_band_eV": 0.71}]}, "ground_state": {"method": "r²SCAN", "program": "our DFT code", "energy_above_hull_meV_per_atom": 2, "magnetic_order_without_4f_moments": "none"}, "notes_on_the_results": {"notes": ["Charges from +2 to −2 were calculated, in a supercell of 228 atoms whose images lie 10.9 Å apart. There, at one mean-value k-point, away from Γ, VASP relaxed eleven defect structures with PBEsol, and then, with r²SCAN, the best at each charge that the defect held. A relaxation stops, often at its first step in the second functional, once it is predicted to gain under 4 meV more in the first or 8 meV in the second, and that gain is counted. One that runs out of steps may have up to 50 meV left. The size correction (after Kumagai and Oba) uses a static permittivity of 6.9 to 9.0 by axis. Of three sites it is on the one that is lowest at a charge of +2, by 0.13 and 0.25 eV in PBEsol. Its other charges were started only there, and on another site its levels may differ. Of the nine sites that O has, only three were calculated.", "As the Fermi level rises through the gap, the defect's charge goes from +2 to +1, then 0, then −1, then −2. (+2/+1) lies 4.93 eV above the valence-band top and 4.19 eV below the conduction-band bottom. (+1/0) lies 5.26 eV above the valence-band top and 3.86 eV below the conduction-band bottom. (0/−1) lies 8.04 eV above the valence-band top and 1.08 eV below the conduction-band bottom. (−1/−2) lies 8.41 eV above the valence-band top and 0.71 eV below the conduction-band bottom.", "Counting from the valence-band top, the study from r²SCAN's energies, in HSE06's gap of 6.6 eV, has (+2/+1) at 3.02 eV; (+1/0) at 3.38 eV; (0/−1) at 6.12 eV; (−1/−2) at 6.57 eV. That puts (+2/+1) 3.57 eV, (+1/0) 3.21 eV, (0/−1) 0.47 eV and (−1/−2) 0.02 eV below HSE06's conduction-band bottom.", "At a charge of +2, its nearest B (at first 1.35 Å away) moves about 0.25 Å outwards. At a charge of +1, with one unpaired electron and 49% of the atoms' spin on one B, its nearest B (at first 1.35 Å away) moves by under 0.05 Å on average. At a charge of 0, its nearest B (at first 1.35 Å away) moves about 0.15 Å inwards. At a charge of −1, with one unpaired electron and 39% of the atoms' spin on one B, its nearest B (at first 1.35 Å away) moves about 0.25 Å inwards. At a charge of −2, its nearest B (at first 1.35 Å away) moves about 0.05 Å outwards.", "At a charge of +2, DD-RSH-CAM leaves a force of 1.0 eV/Å, net of any in the perfect cell, on an atom, so that state might gain up to some tenths of an eV by relaxing.", "In the study in r²SCAN, the last electron at a charge of −1 and −2 is bound hardly more deeply, if at all, than one that traps itself in the perfect crystal, which gains 0.85 eV with its self-interaction avoided. So it may belong or pass to the host, and those charges may not be stable. In our tests on nine oxides of Zn, Cd or main-group metals, DD-RSH-CAM's gap was always wider than the measured one, by 0.7 eV on average. So this gap may be too wide, and levels may lie nearer one edge or both than is given."]}, "run_times": {"this_property": ["Our DFT code, r²SCAN DFPT permittivity and Born charges with their ground state (76 atoms, 16 k-points): 12 min on 16 vCPUs (Intel Xeon).", "Our DFT code, RPA@r²SCAN dielectric matrix at one q-point with its ground state (76 atoms, 2 k-points, 3,095 empty bands, 100 eV screening cutoff): 4.1 min on 16 vCPUs (AMD EPYC).", "Our DFT code, DD-RSH-CAM single point (76 atoms, 10 k-points): 4.3 min on 32 vCPUs (Intel Xeon).", "Our DFT code, r²SCAN single point (76 atoms, 16 k-points): 13 s on 16 vCPUs (AMD EPYC).", "Our DFT code, HSE06 single point (76 atoms, 10 k-points): 3.0 min on 32 vCPUs (AMD EPYC).", "Our DFT code, r²SCAN single point with band energies (76 atoms, 24 k-points, bands at 4 k-points): 19 s on 16 vCPUs (AMD EPYC).", "Our DFT code, r²SCAN DFPT Γ-point phonons, permittivity and Born charges with their ground state (76 atoms, 16 k-points): 1.8 h on 16 vCPUs (AMD EPYC).", "pydefect, finite-size charge corrections, 18 runs: 3 to 5 s each on 4 vCPUs (AMD EPYC), summing to 72 s.", "Its runs, timed or not, include those on the perfect crystal, and the semilocal search for the defect's structures."]}}